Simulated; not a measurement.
{"molecule": "FeF(CO)", "what": "How carbonylfluoroiron ionises, takes up an electron and breaks into ions, in the gas", "formula": "CFFeO", "ligands": {"CO": "carbonyl"}, "about": "Each species is calculated as one molecule in vacuum, in its lowest form found. Molecules are chosen to fill series, and some have never been made.", "series": ["The ions of MF(CO), in the gas", "The ions of Fe(CO)X, in the gas", "The ions of FeFₙ(CO), in the gas", "The ions of FeF(CO)ₙ, in the gas", "Ions by the loss of F from MF(CO), in the gas", "Ions by the loss of X from Fe(CO)X, in the gas", "Ions by the loss of F from FeF(CO)ₙ, in the gas", "Ions by the loss of CO from MF(CO), in the gas", "Ions by the loss of CO from Fe(CO)X, in the gas", "Ions by the loss of CO from FeFₙ(CO), in the gas", "Ions by the loss of CO from FeF(CO)ₙ, in the gas"], "method": {"program": "PySCF 2.15.1, with density fitting. Our own code converges most of its orbitals, by direct minimisation, moves the atoms, and does some of its sums in a faster order.", "structures": "Relaxed in ωB97X-D3(BJ) and def2-TZVP (def2-SVP on C and H past 12 atoms), with core potentials beyond Kr, and with diffuse s and p functions for an anion. Differences of its forces gave the harmonic vibrations. Hirshfeld's charges and spins rest on spherical, spin-restricted Hartree–Fock atoms in their ground configurations, with fractional fillings.", "search": "A neutral's shapes, conformers and spins were searched with the learned potential OrbMol-v2, and then with DFT. Each ion was relaxed in its likely spins, first in def2-SVP, from the neutral's structure, from forms that the potential proposed and, with up to 8 atoms, from stretched and bent ones. It's the lowest form that any start reached, even if its bonds changed. Other isomers weren't searched for, and may lie lower.", "energies": "Differences of single points on those structures, with all electrons and scalar relativity (X2C), in x2c-TZVPPall with diffuse s, p and d functions (on H, x2c-TZVPall with a diffuse s). Each electronic state is the lowest found in ωB97X-D3(BJ), and the other methods start from it. Open shells are unrestricted, and so is a singlet where that was found to lower it. The main method is ωB97M-V, whose VV10 term is added after convergence, and B2GP-PLYP is a double hybrid. Each species has the spin that is lowest in ωB97M-V, unless all three other functionals put another lower. PBE0, and r²SCAN more so, tend to spread a hole or an extra electron too widely, which makes such ions too stable. An anion counts only if it holds its electron, in ωB97M-V and at its own structure, since the energy of one that doesn't depends on the basis.", "CCSD(T)": "On BHandHLYP's determinant of the same state, in x2c-QZVPPall with diffuse s to f functions (on H, x2c-TZVPPall with diffuse s and p). The empty orbitals are cut to the natural ones with fillings over about 10⁻⁴, and MP2 adds the rest. The valence is correlated, with the outer core of groups 1 to 12 and the filled d shell of groups 13 and 14. It isn't extrapolated to a complete basis.", "shared_terms": "Every method's value includes the same spin–orbit shift, from two-component X2C with Boettger's screening, in a split-valence basis, with 30% exact and 70% non-collinear Slater exchange, whose spin part is scaled where a transition metal's spin would otherwise change. In tests that scaling itself lowered a state by up to 0.14 eV (2% of an ionisation energy), and which states had it isn't recorded. The shift can also miss much of a degenerate level's lowering, which matters most in small radicals of heavy metals. Adiabatic values and thresholds are for 0 K, with the same unscaled zero-point energies. Vertical ones have none. An affinity is positive where the anion lies below the neutral.", "neutrals_whose_search_was_refined_in_PBE0-D3(BJ)_in_dft": ["FeF", "CO"]}, "checks_against_measurements": ["On 24 measured vertical ionisation energies of transition metals' compounds (d⁰ and d¹⁰ halides and oxides, metallocenes and two carbonyls), ωB97M-V is off by a mean of 0.22 eV (2.3%), which passes the limit of 5% that was set beforehand, as do its trends. It had no case like this one, so this counts as unchecked.", "On 23 measured adiabatic ionisation energies of transition metals' compounds (small oxides, carbonyls, Cp compounds and three monofluorides), ωB97M-V is off by a mean of 0.22 eV (2.9%), which passes the limit of 5% that was set beforehand, as do its trends. It had no case like this one, so this counts as unchecked.", "On 36 measured adiabatic electron affinities of transition metals' compounds (mostly oxides and carbonyls, with only two halides), ωB97M-V is off by a mean of 0.20 eV (9.8%), which passes the limit of 12% that was set beforehand, as do its trends. It had no case like this one, so this counts as unchecked.", "On 14 measured vertical detachment energies (two thirds of them of metal halides' closed-shell anions), ωB97M-V is off by a mean of 0.13 eV (2.7%), but that is too few to judge. It gave no value for 1 more. Its mean signed error is -2.0%, and its largest is 0.22 eV. Its differences between related molecules are 17% off, and 5 of the 5 that are clearly not zero have the right sign. The other methods' mean errors are PBE0-D3(BJ) 11.1% on 14, r²SCAN-D4 15.0% on 14, B2GP-PLYP-D3(BJ) 5.4% on 14, CCSD(T) 1.2% on 14.", "On 16 measured thresholds of dissociative ionisation (of halomethanes, three hydrides and three carbonyls), ωB97M-V is off by a mean of 0.25 eV (2.1%), which passes the limit of 3% that was set beforehand, as do its trends. It had no case like this one, so this counts as unchecked.", "Vertical affinities and the other thresholds have no check of their own."], "check_of_the_search": "120 of these molecules, of up to 25 atoms, were drawn at random and calculated again from other starts, with twice the search. Of 63 main-group ones, 59 kept their ionisation energies and adiabatic affinity within 0.05 eV (about 0.5% of an ionisation energy), and in 1 a value changed by over 0.2 eV or only one search found the ion. Of 57 with a transition metal, 54 kept their ionisation energies and adiabatic affinity within 0.05 eV (about 0.5% of an ionisation energy), and in none a value changed by over 0.2 eV or only one search found the ion.", "check_in_a_second_code": "Psi4 1.11 repeated ωB97M-V's single points for 56 small molecules drawn at random, from its own first guess and with no search for the electronic state. Of 99 adiabatic ionisation energies and affinities, 88 agree within 0.02 eV (about 0.2% of an ionisation energy, or 1% of an affinity), and 9 differ by over 0.1 eV. In 8 of those Psi4's total energies are the higher, as they would be if it stopped in a higher state. The median difference is 0.3 meV. ", "doubts": ["Some of these results are doubtful; see the notes after them."], "ionisation": {"vertical_ionisation_energy": {"eV": {"ωB97M-V": 8.69, "PBE0-D3(BJ)": 8.85, "r²SCAN-D4": 9.1, "B2GP-PLYP-D3(BJ)": 8.99, "CCSD(T)": 8.72}, "agreement": "They agree on its sign, and span 0.41 eV (5% of ωB97M-V's).", "of_which_eV": {"spin–orbit": -0.01}}, "adiabatic_ionisation_energy": {"eV": {"ωB97M-V": 7.81, "PBE0-D3(BJ)": 8.04, "r²SCAN-D4": 8.5, "B2GP-PLYP-D3(BJ)": 8.12, "CCSD(T)": 7.89}, "agreement": "They agree on its sign, and span 0.69 eV (9% of ωB97M-V's).", "of_which_eV": {"zero-point": 0.0, "spin–orbit": 0.0}}, "the_ion's_relaxation_from_the_neutral's_structure_in_ωB97M-V_eV": -0.88, "the_orbital_that_is_emptied_in_ωB97M-V": {"percent_on": {"Fe 3d": 75, "C 2p": 10, "O 2p": 8, "F 2p": 5}, "rms_radius_Å": 1.3, "without_that_electron_it_is_a": "quintet"}}, "attachment": {"vertical_electron_affinity": {"eV": {"ωB97M-V": 1.09, "PBE0-D3(BJ)": 1.03, "r²SCAN-D4": 1.16, "B2GP-PLYP-D3(BJ)": 0.57, "CCSD(T)": 1.3}, "agreement": "They agree on its sign, and span 0.73 eV (67% of ωB97M-V's).", "of_which_eV": {"spin–orbit": 0.0}}, "adiabatic_electron_affinity": {"eV": {"ωB97M-V": 1.26, "PBE0-D3(BJ)": 1.21, "r²SCAN-D4": 1.29, "B2GP-PLYP-D3(BJ)": 0.8, "CCSD(T)": 1.52}, "agreement": "They agree on its sign, and span 0.72 eV (57% of ωB97M-V's).", "of_which_eV": {"zero-point": 0.0, "spin–orbit": 0.0}}, "anion's_vertical_detachment_energy": {"eV": {"ωB97M-V": 1.5, "PBE0-D3(BJ)": 1.36, "r²SCAN-D4": 1.4, "B2GP-PLYP-D3(BJ)": 0.99, "CCSD(T)": 1.59}, "agreement": "They agree on its sign, and span 0.60 eV (40% of ωB97M-V's).", "of_which_eV": {"spin–orbit": 0.0}}, "the_ion's_relaxation_from_the_neutral's_structure_in_ωB97M-V_eV": -0.17, "the_extra_electron's_orbital_in_the_relaxed_anion_in_ωB97M-V": {"percent_on": {"Fe 3d": 49, "Fe 4s": 48}, "rms_radius_Å": 1.6, "without_that_electron_it_is_a": "quartet"}}, "breaking": {"a_threshold_is": "The least energy that an electron has to bring, for two parts at rest in their lowest forms. An ion can appear later than that, since no barrier or rate of breaking is calculated, and attachment happens only at the molecule's resonances, which aren't calculated either. A negative threshold means that the step gives out energy. To break a bond into neutrals or an ion pair, an electron usually has to excite the molecule first, which can take several eV more than the energy given. Only the breaks that are listed were calculated, and another, such as one within a ligand or the loss of H2 or HX, may need less.", "breaks": [{"parts": [{"species": "Fe(CO)", "name": "carbonyliron", "spins": {"Fe(CO)": "quintet", "Fe(CO)⁺": "quartet", "Fe(CO)⁻": "quartet"}, "in_ωB97M-V_eV": {"adiabatic ionisation energy": 6.3, "adiabatic electron affinity": 0.97}}, {"species": "F", "name": "fluorine atom", "spins": {"F": "doublet", "F⁺": "triplet", "F⁻": "singlet"}, "in_ωB97M-V_eV": {"adiabatic ionisation energy": 17.43, "adiabatic electron affinity": 3.34}}], "thresholds": [{"bond dissociation energy at 0 K": "FeF(CO) → Fe(CO) + F", "eV": {"ωB97M-V": 5.81, "PBE0-D3(BJ)": 5.58, "r²SCAN-D4": 5.75, "B2GP-PLYP-D3(BJ)": 5.75, "CCSD(T)": 5.84}, "agreement": "They agree on its sign, and span 0.26 eV (4% of ωB97M-V's).", "of_which_eV": {"zero-point": -0.07, "spin–orbit": 0.0}}, {"dissociative ionisation": "e⁻ + FeF(CO) → Fe(CO)⁺ + F + 2 e⁻", "eV": {"ωB97M-V": 12.11, "PBE0-D3(BJ)": 12.28, "r²SCAN-D4": 12.81, "B2GP-PLYP-D3(BJ)": 12.35, "CCSD(T)": 12.53}, "agreement": "They agree on its sign, and span 0.70 eV (6% of ωB97M-V's).", "of_which_eV": {"zero-point": -0.05, "spin–orbit": 0.0}, "dissociation_energy_of_FeF(CO)⁺_into_these_in_ωB97M-V_eV": 4.3}, {"dissociative ionisation": "e⁻ + FeF(CO) → Fe(CO) + F⁺ + 2 e⁻", "eV": {"ωB97M-V": 23.24, "PBE0-D3(BJ)": 23.01, "r²SCAN-D4": 23.28, "B2GP-PLYP-D3(BJ)": 23.12, "CCSD(T)": 23.16}, "agreement": "They agree on its sign, and span 0.27 eV (1% of ωB97M-V's).", "of_which_eV": {"zero-point": -0.07, "spin–orbit": 0.0}, "dissociation_energy_of_FeF(CO)⁺_into_these_in_ωB97M-V_eV": 15.43}, {"dissociative attachment": "e⁻ + FeF(CO) → Fe(CO)⁻ + F", "eV": {"ωB97M-V": 4.84, "PBE0-D3(BJ)": 4.74, "r²SCAN-D4": 4.86, "B2GP-PLYP-D3(BJ)": 5.03, "CCSD(T)": 4.63}, "agreement": "They agree on its sign, and span 0.40 eV (8% of ωB97M-V's).", "of_which_eV": {"zero-point": -0.08, "spin–orbit": 0.0}, "dissociation_energy_of_FeF(CO)⁻_into_these_in_ωB97M-V_eV": 6.1}, {"dissociative attachment": "e⁻ + FeF(CO) → Fe(CO) + F⁻", "eV": {"ωB97M-V": 2.48, "PBE0-D3(BJ)": 2.36, "r²SCAN-D4": 2.47, "B2GP-PLYP-D3(BJ)": 2.4, "CCSD(T)": 2.49}, "agreement": "They agree on its sign, and span 0.13 eV (5% of ωB97M-V's).", "of_which_eV": {"zero-point": -0.07, "spin–orbit": 0.0}, "dissociation_energy_of_FeF(CO)⁻_into_these_in_ωB97M-V_eV": 3.74}, {"ion pair": "e⁻ + FeF(CO) → Fe(CO)⁺ + F⁻ + e⁻", "eV": {"ωB97M-V": 8.78, "PBE0-D3(BJ)": 9.06, "r²SCAN-D4": 9.52, "B2GP-PLYP-D3(BJ)": 9.0, "CCSD(T)": 9.19}, "agreement": "They agree on its sign, and span 0.74 eV (8% of ωB97M-V's).", "of_which_eV": {"zero-point": -0.05, "spin–orbit": 0.0}}]}, {"parts": [{"species": "FeF", "name": "iron monofluoride", "spins": {"FeF": "sextet", "FeF⁺": "quintet", "FeF⁻": "quintet"}, "in_ωB97M-V_eV": {"adiabatic ionisation energy": 8.07, "adiabatic electron affinity": 1.54}}, {"species": "CO", "name": "carbon monoxide", "spins": {"CO": "singlet", "CO⁺": "doublet"}, "in_ωB97M-V_eV": {"adiabatic ionisation energy": 14.21}, "notes": ["No form of CO⁻ was found that holds its electron and lies less than 1 eV above CO, in ωB97X-D3(BJ) and without zero-point energy."]}], "thresholds": [{"bond dissociation energy at 0 K": "FeF(CO) → FeF + CO", "eV": {"ωB97M-V": 1.22, "PBE0-D3(BJ)": 1.37, "r²SCAN-D4": 1.86, "B2GP-PLYP-D3(BJ)": 1.47, "CCSD(T)": 1.21}, "agreement": "They agree on its sign, and span 0.65 eV (53% of ωB97M-V's).", "of_which_eV": {"zero-point": -0.08, "spin–orbit": 0.0}}, {"dissociative ionisation": "e⁻ + FeF(CO) → FeF⁺ + CO + 2 e⁻", "eV": {"ωB97M-V": 9.29, "PBE0-D3(BJ)": 9.63, "r²SCAN-D4": 10.16, "B2GP-PLYP-D3(BJ)": 9.69, "CCSD(T)": 9.46}, "agreement": "They agree on its sign, and span 0.87 eV (9% of ωB97M-V's).", "of_which_eV": {"zero-point": -0.07, "spin–orbit": 0.0}, "dissociation_energy_of_FeF(CO)⁺_into_these_in_ωB97M-V_eV": 1.48}, {"dissociative ionisation": "e⁻ + FeF(CO) → FeF + CO⁺ + 2 e⁻", "eV": {"ωB97M-V": 15.43, "PBE0-D3(BJ)": 15.35, "r²SCAN-D4": 15.69, "B2GP-PLYP-D3(BJ)": 15.49, "CCSD(T)": 15.21}, "agreement": "They agree on its sign, and span 0.48 eV (3% of ωB97M-V's).", "of_which_eV": {"zero-point": -0.07, "spin–orbit": 0.0}, "dissociation_energy_of_FeF(CO)⁺_into_these_in_ωB97M-V_eV": 7.62}, {"dissociative attachment": "e⁻ + FeF(CO) → FeF⁻ + CO", "eV": {"ωB97M-V": -0.32, "PBE0-D3(BJ)": 0.07, "r²SCAN-D4": 0.46, "B2GP-PLYP-D3(BJ)": 0.15, "CCSD(T)": -0.22}, "agreement": "They disagree on its sign, and span 0.78 eV (244% of ωB97M-V's).", "of_which_eV": {"zero-point": -0.08, "spin–orbit": 0.0}, "dissociation_energy_of_FeF(CO)⁻_into_these_in_ωB97M-V_eV": 0.94}, {"ion pair": "e⁻ + FeF(CO) → FeF⁻ + CO⁺ + e⁻", "eV": {"ωB97M-V": 13.9, "PBE0-D3(BJ)": 14.05, "r²SCAN-D4": 14.3, "B2GP-PLYP-D3(BJ)": 14.18, "CCSD(T)": 13.78}, "agreement": "They agree on its sign, and span 0.52 eV (4% of ωB97M-V's).", "of_which_eV": {"zero-point": -0.08, "spin–orbit": 0.0}}]}], "notes": ["In ωB97M-V the lowest dissociative ionisation here is e⁻ + FeF(CO) → FeF⁺ + CO + 2 e⁻, at 9.29 eV. It's the lowest in the other methods too.", "In ωB97M-V the lowest dissociative attachment here is e⁻ + FeF(CO) → FeF⁻ + CO, at -0.32 eV. It's the lowest in the other methods too."]}, "structures": [{"species": "FeF(CO)", "spin": "quartet", "⟨S²⟩_in_ωB97M-V": 3.85, "spins_relaxed": ["doublet", "quartet"], "starts_relaxed": {"by the learned potential": 66, "by DFT": 11}, "in_ωB97X-D3(BJ)": {"parts": [{"part": "Fe", "count": 1, "Hirshfeld_charge_e": 0.42, "Hirshfeld_spin": 3.12}, {"part": "F", "count": 1, "distances_Å": {"Fe–F": 1.81}, "Hirshfeld_charge_e": -0.38, "Hirshfeld_spin": 0.03}, {"part": "CO", "count": 1, "distances_Å": {"Fe–C": 1.821}, "Hirshfeld_charge_e": -0.04, "Hirshfeld_spin": -0.15}], "angles_degrees": {"C–Fe–F": [179]}, "zero_point_energy_eV": 0.255, "harmonic_wavenumbers_cm⁻¹": "51 52 394 394 447 645 2127", "atoms_Å": "Fe 0.000 0.000 0.000; F -1.030 -1.391 -0.531; C 1.067 1.372 0.542; O 1.740 2.226 0.885"}}, {"species": "FeF(CO)⁺", "spin": "quintet", "⟨S²⟩_in_ωB97M-V": 6.01, "spins_relaxed": ["singlet", "triplet", "quintet"], "starts_relaxed": {"by the learned potential": 26, "by DFT": 7}, "in_ωB97X-D3(BJ)": {"parts": [{"part": "Fe", "count": 1, "Hirshfeld_charge_e": 0.87, "Hirshfeld_spin": 3.72}, {"part": "F", "count": 1, "distances_Å": {"Fe–F": 1.702}, "Hirshfeld_charge_e": -0.21, "Hirshfeld_spin": 0.23}, {"part": "CO", "count": 1, "distances_Å": {"Fe–C": 2.177}, "Hirshfeld_charge_e": 0.34, "Hirshfeld_spin": 0.05}], "angles_degrees": {"C–Fe–F": [179]}, "zero_point_energy_eV": 0.253, "harmonic_wavenumbers_cm⁻¹": "42 45 273 276 280 783 2383", "atoms_Å": "Fe 0.000 0.000 0.000; F -0.972 -1.296 -0.524; C 1.282 1.636 0.648; O 1.940 2.469 0.976"}}, {"species": "FeF(CO)⁻", "spin": "triplet", "⟨S²⟩_in_ωB97M-V": 2.54, "spins_relaxed": ["singlet", "triplet", "quintet"], "starts_relaxed": {"by the learned potential": 41, "by DFT": 13}, "in_ωB97X-D3(BJ)": {"parts": [{"part": "Fe", "count": 1, "Hirshfeld_charge_e": -0.1, "Hirshfeld_spin": 2.56}, {"part": "F", "count": 1, "distances_Å": {"Fe–F": 1.852}, "Hirshfeld_charge_e": -0.43, "Hirshfeld_spin": 0.04}, {"part": "CO", "count": 1, "distances_Å": {"Fe–C": 1.713}, "Hirshfeld_charge_e": -0.47, "Hirshfeld_spin": -0.59}], "angles_degrees": {"C–Fe–F": [180]}, "zero_point_energy_eV": 0.259, "harmonic_wavenumbers_cm⁻¹": "95 98 491 494 495 623 1890", "atoms_Å": "Fe 0.000 0.000 0.000; F -0.876 -1.387 -0.860; C 0.807 1.287 0.792; O 1.363 2.177 1.338"}}], "notes_on_the_results": {"doubts": ["ωB97M-V is 0.42 eV from CCSD(T) for e⁻ + FeF(CO) → Fe(CO)⁺ + F + 2 e⁻ (and over 0.35 eV for 1 more threshold), so the main value is unsure.", "In the reference determinant of B2GP-PLYP-D3(BJ), FeF(CO) is a mixture of spins (⟨S²⟩ is 4.07, against 3.75 for a pure quartet), which makes B2GP-PLYP-D3(BJ) less sure.", "In ωB97M-V, FeF(CO)⁻ is a mixture of spins (⟨S²⟩ is 2.54, against 2.00 for a pure triplet), and no energy is corrected for that.", "The methods disagree on the spin of Fe(CO): the triplet is lower in ωB97M-V, by up to 0.18 eV. The relaxed Fe(CO) is taken as the quintet in every method.", "The methods disagree on the spin of Fe(CO): in CCSD(T) the triplet, at the anion's structure, is 0.06 eV below the relaxed quintet that is given, in electronic energy.", "In ωB97M-V, Fe(CO)⁻ is a mixture of spins (⟨S²⟩ is 4.17, against 3.75 for a pure quartet), and no energy is corrected for that.", "The quartet of FeF lies too close to its sextet to be sure of its spin.", "The lowest state of FeF(CO)⁺ at the neutral's structure differs from the neutral's by more than one electron's orbital, so a spectrum's first strong band may be another's.", "In ωB97M-V, FeF(CO)⁻ at the neutral's structure is a mixture of spins (⟨S²⟩ is 2.64, against 2.00 for a pure triplet), and no energy is corrected for that.", "In the reference determinant of B2GP-PLYP-D3(BJ), FeF(CO) at the anion's structure is a mixture of spins (⟨S²⟩ is 4.15, against 3.75 for a pure quartet), which makes B2GP-PLYP-D3(BJ) less sure."]}, "run_times": ["search over shapes, conformers and spins, with the learned potential OrbMol-v2, 2 runs (3 to 4 atoms): 19 to 22 s each on 4 vCPUs (AMD EPYC).", "ωB97X-D3(BJ) relaxations of a neutral species, with its vibrations, and its single points in four functionals and with spin–orbit coupling, and its ions at that structure, its Hartree–Fock orbitals and its dipole in small fields, in PySCF, 5 runs (1 to 4 atoms): 14 to 731 s each on 4 vCPUs (AMD EPYC).", "CCSD(T) in a quadruple-zeta basis, in PySCF, 6 runs (4 atoms): 213 to 375 s each on 16 vCPUs (AMD EPYC, Intel Xeon).", "search over the ions' shapes, conformers and spins, with the learned potential OrbMol-v2, 2 runs (3 to 4 atoms): 19 to 26 s each on 4 vCPUs (AMD EPYC).", "ωB97X-D3(BJ) relaxations of a cation, with its vibrations, and its single points in four functionals and with spin–orbit coupling, in PySCF, 5 runs (1 to 4 atoms): 10 to 299 s each on 4 vCPUs (AMD EPYC, Intel Xeon).", "ωB97X-D3(BJ) relaxations of an anion, with its vibrations, and its single points in four functionals and with spin–orbit coupling, in PySCF, 4 runs (1 to 4 atoms): 13 to 667 s each on 4 vCPUs (AMD EPYC).", "CCSD(T) in a quadruple-zeta basis, in PySCF, 6 runs (2 to 3 atoms): 40 to 421 s each on 8 vCPUs (AMD EPYC, Intel Xeon).", "CCSD(T) in a quadruple-zeta basis, in PySCF, 5 runs (1 to 2 atoms): 7 to 11 s each on 4 vCPUs (AMD EPYC).", "ωB97X-D3(BJ) relaxations of an anion, in PySCF (2 atoms): 14 s on 4 vCPUs (AMD EPYC)."]}